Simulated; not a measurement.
{"formula": "Na2TcF6", "space_group": "P-3m1", "property": "phonon spectrum", "method": {"name": "harmonic phonons by finite displacements in r²SCAN", "program": "Our DFT code for the forces and phonopy 4.13 for the interpolation, with our own scripts for the force constants and sums", "known_error": "In our tests of r²SCAN, 11 of 136 crystals with a measured structure had an imaginary mode, and in 7 crystals whose lowest mode was at 20i to 73i cm⁻¹, VASP's lay within 9 cm⁻¹ of it."}, "notes": ["The force constants are from frozen waves at 6 distinct wavevectors, on a superlattice that is at least 8 Å across.", "Its magnetic state has less symmetry than its space group, as has any distortion that comes with it, which can split modes, and where it makes two kinds of one named point, the softer is listed.", "The LO–TO splitting is from Born charges and ε∞ found by perturbation theory in our DFT code with PBEsol+U, on the crystal as relaxed in PBEsol+U, with a U of 3.5 eV on Tc, so the longitudinal modes and the highest frequency are less sure than the rest.", "The optical frequencies at Γ are without the shift of the longitudinal modes.", "The zone's boundary is listed only where a wave doubles the cell.", "The dispersion's lines are in the reciprocal axes of the conventional cell, and run from Γ up to the wave that doubles the primitive cell. A point with * is interpolated, which is least sure for the lowest branches, and can make a real mode imaginary. At ζ = 0 the longitudinal modes have their shift for that direction. On a superlattice under 10 Å across, a low mode with * can be off by half or more, as one was in our test of HfVGe. The moments make some equivalent directions unlike. Each line is only one of those, and its indices don't say which.", "A negative frequency is an imaginary one.", "The remaining notes are on the crystal's structure and ground state.", "r²SCAN can choose the wrong magnetic order, or give one to a crystal that really has none."], "caution": "Some of these results are doubtful; see the notes after them.", "values": {"has_imaginary_modes": true, "most_imaginary_frequency_cm-1": -121, "most_imaginary_at": "Γ", "highest_frequency_cm-1": 662, "optical_frequencies_at_gamma_cm-1": [-121, 47, 47, 80, 80, 101, 101, 114, 114, 195, 230, 230, 238, 238, 240, 265, 265, 279, 527, 527, 567, 567, 572, 626], "highest_longitudinal_frequency_at_gamma_cm-1": 662, "frequencies_at_zone_boundary_cm-1": {"M": [-80, -44, 39, 49, 84, 101, 102, 105, 107, 124, 136, 168, 190, 206, 207, 227, 238, 238, 265, 270, 278, 525, 531, 561, 576, 616, 656], "A": [-56, -56, -47, 17, 17, 81, 81, 99, 113, 113, 129, 146, 164, 171, 171, 260, 260, 267, 281, 282, 293, 530, 530, 553, 553, 625, 645], "L": [-55, -16, 68, 74, 76, 76, 86, 100, 120, 141, 143, 146, 149, 175, 188, 200, 234, 267, 272, 277, 303, 533, 553, 568, 570, 613, 613]}, "dispersion_cm-1": {"(ζ, 0, 0)": {"ζ = 0": [-121, 0, 0, 0, 47, 80, 80, 101, 101, 114, 114, 175, 195, 230, 231, 238, 238, 240, 265, 267, 279, 527, 527, 567, 572, 626, 659], "ζ = 1/4*": [-102, -31, 29, 41, 68, 85, 89, 108, 109, 114, 116, 171, 193, 219, 222, 233, 235, 238, 267, 268, 278, 526, 529, 568, 572, 622, 656], "ζ = 1/2": [-80, -44, 39, 49, 84, 101, 102, 105, 107, 124, 136, 168, 190, 206, 207, 227, 238, 238, 265, 270, 278, 525, 531, 561, 576, 616, 656]}, "(ζ, ζ, 0)": {"ζ = 0": [-121, 0, 0, 0, 47, 80, 80, 101, 101, 114, 114, 172, 195, 230, 230, 238, 238, 240, 265, 267, 279, 527, 527, 567, 572, 626, 653], "ζ = 1/3*": [-83, -33, 68, 78, 78, 93, 94, 120, 120, 121, 122, 160, 203, 203, 214, 221, 222, 244, 262, 276, 277, 530, 531, 532, 612, 628, 628], "ζ = 1/2": [-80, -44, 39, 49, 84, 101, 102, 105, 107, 124, 136, 168, 190, 206, 207, 227, 238, 238, 265, 270, 278, 525, 531, 561, 576, 616, 656]}, "(0, 0, ζ)": {"ζ = 0": [-121, 0, 0, 0, 47, 47, 80, 80, 101, 101, 114, 181, 195, 230, 230, 238, 238, 261, 265, 266, 279, 527, 527, 567, 567, 626, 658], "ζ = 1/4*": [-97, -45, -45, 32, 32, 58, 81, 81, 110, 110, 125, 167, 183, 196, 196, 251, 252, 261, 276, 277, 288, 528, 528, 561, 561, 624, 652], "ζ = 1/2": [-56, -56, -47, 17, 17, 81, 81, 99, 113, 113, 129, 146, 164, 171, 171, 260, 260, 267, 281, 282, 293, 530, 530, 553, 553, 625, 645]}}, "density_of_states": {"bin_width_cm-1": 40, "percent_of_modes": [3, 10, 15, 10, 8, 9, 11, 5, 0, 0, 0, 0, 0, 10, 5, 6, 1], "percent_imaginary": 6.5}, "mean_frequency_cm-1": null, "zero_point_energy_meV_per_atom": null, "vibrational_entropy_J_per_K_mol_atoms": null, "isochoric_heat_capacity_J_per_K_mol_atoms": null}, "structure": {"cell": {"a": 5.543, "c": 4.332}, "sites": [["Na", "2d", "1/3", "2/3", 0.3456], ["Tc", "1a", 0, 0, 0], ["F", "6i", 0.1695, 0.8305, 0.7575]], "relaxed_in": "r²SCAN", "starting_structure": "a calculated one from the Materials Project"}, "ground_state": {"method": "r²SCAN", "program": "our DFT code", "energy_above_hull_meV_per_atom": 85, "magnetic_order": "antiferromagnetic"}, "notes_on_the_results": {"notes": ["There are imaginary modes at 6 of the 6 wavevectors that were calculated. The lowest calculated mode is 121i cm⁻¹ at Γ. It has 100% of its kinetic energy on F, and moves the atoms mostly perpendicular to c. F moves furthest. So the crystal would distort at 0 K, unless zero-point motion prevents it. Heat can make such a structure stable, which harmonic phonons can't show.", "The sums over the modes don't count as values, since they need every mode to be real. With every imaginary mode, which is 6.5% of all, taken as a real one of the same size, the sums over the zone give a mean frequency of 246 cm⁻¹, a zero-point energy of 45.7 meV per atom, and at 298 K an entropy of 31.3 and a heat capacity of 21.4 J/(K·mol of atoms). The lowest gap in the spectrum runs from 303 to 525 cm⁻¹.", "The forces are those of its calculated antiferromagnetic order at 0 K.", "The remaining notes are on the crystal's structure and ground state.", "The crystal lies 85 meV per atom above another structure of this formula, one from OQMD in space group P4_2/mnm.", "Without a U, the gap in r²SCAN of a compound with moments on an open d shell can be several times too narrow."]}, "run_times": {"this_property": ["Our DFT code, r²SCAN single point, 78 runs (spin-polarised): from 13 s (18 atoms, 96 k-points) to 48 s (36 atoms, 48 k-points) on 16 vCPUs (AMD EPYC), summing to 34 min.", "Our DFT code, PBEsol+U single point (18 atoms, 45 k-points, spin-polarised): 10 s on 4 vCPUs (AMD EPYC).", "Our DFT code, PBEsol+U single point (18 atoms, 192 k-points, spin-polarised): 12 s on 16 vCPUs (AMD EPYC).", "Our DFT code, PBEsol+U relaxation, 2 runs (18 atoms, spin-polarised): 8 s (50 k-points, 2 steps) and 15 s (45 k-points, 17 steps) on 16 vCPUs (AMD EPYC).", "Our DFT code, PBEsol+U single point with band energies, 2 runs (18 atoms, 192 k-points, spin-polarised): 14 s (bands at 44 k-points) and 19 s (bands at 78 k-points) on 16 vCPUs (AMD EPYC).", "Our DFT code, PBEsol+U DFPT permittivity and Born charges with their ground state (18 atoms, 50 k-points, further k-points of its own for the field's response, spin-polarised): 28 s on 16 vCPUs (AMD EPYC).", "phonopy, phonon spectrum and thermal properties from given force constants (9 atoms): 4 s on 4 vCPUs (AMD EPYC).", "phonopy, phonon density of states from given force constants (9 atoms): 2 s on 4 vCPUs (AMD EPYC).", "phonopy, phonon dispersion from given force constants (9 atoms): 1 s on 4 vCPUs (AMD EPYC).", "Together these used 9.4 vCPU-hours."]}}